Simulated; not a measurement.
{"subject": "a clean grain boundary", "material": "Re (hcp)", "boundary": "(20-23)[1-210] symmetric tilt boundary", "method": "Plane-wave PAW DFT in our DFT code, at 0 K, without vibrations or spin–orbit coupling. The cell is a periodic bicrystal of 52 atoms, with two equivalent boundaries about 12 Å apart. r²SCAN relaxed its atoms (to 0.01 eV/Å, from a shaken start in place of the program's test for saddles) and its third vector, with the other two held at r²SCAN's bulk lattice. The boundary's energy is the bicrystal's excess over the perfect crystal, on the same k-points in the plane. The work of separation is the energy to part one boundary into two faces in the same repeat, so it has no plastic work and no larger reconstruction. The faces are as the cut leaves them, and may keep part of the boundary. r²SCAN relaxed the faces on a coarser mesh, and their energy is on the bicrystal's. The values in PBEsol and RPBE are single points on r²SCAN's structures, scaled evenly to each method's own bulk volume. The bicrystal's mesh has 104 k-points, a Gaussian smearing of 0.15 eV is extrapolated to none, and the smooth cutoff's middle is 450 eV in r²SCAN, 450 eV in PBEsol and 450 eV in RPBE. The search for lower electronic states was on for these energies.", "search": "Potentials only proposed the structures. 817 trials, many with annealing, varied the grains' slide and the boundary's number of atoms, in repeats of up to 2 coincidence cells. Most ran on the learned potential NEP89, and the learned potential PET-MAD ranked the best. The first two searches, which were independent, ended on the same energy. r²SCAN relaxed 4 candidates, and this is the lowest that ended soundly, or the simplest within 0.003 J/m² plus 0.7% of it. The cut is the weakest that the potential found among 36 flat and wavy ones, with the two weakest compared in r²SCAN.", "lab_check": "This sort missed its lab check, of clean boundaries in metals. The median of three of our higher-energy boundaries stood for a polycrystal. The energies were measured hot, and ours are at 0 K. Works of separation are unchecked.", "our_tests": "These are of samples from all our crystals. Of 62 boundaries searched again, about three times as long and from other seeds, 4 fell by 3 to 5% in energy and no other by over 1%. In 30, grains 1.7 times as thick changed the energy by 1.3% on average (at most 6.5%), and the excess volume by 0.03 Å (10% of its mean). Relaxing 13 again, with no symmetry and the program's own tolerances and test for saddles, left 12 within 0.5%, while one grain of the other transformed. On six, VASP's r²SCAN was within 3% of our DFT code's in the work of separation, and in the energy within 4%, or 0.003 J/m² for a twin of 0.02.", "geometry": {"relation": "The upper grain is the lower one turned by 180° about the boundary's normal.", "disorientation_deg": 78, "lower_grain's_directions": {"x": "[1-210]", "y": "[30-3-4]"}, "r²SCAN_lattice_constants_A": [2.758, 2.758, 4.462], "in_series": ["symmetric tilt about [1-210], at 102° (the tilt angle, which is 0° on (0001))", "twins by 180° about the boundary's normal"]}, "boundary_energy_J_m2": {"r²SCAN": 1.491, "PBEsol": 1.619, "RPBE": 1.433}, "work_of_separation_J_m2": {"r²SCAN": 5.82, "PBEsol": 6.08, "RPBE": 5.06}, "agreement": "The methods agree on the sign of the boundary's energy, and span 12% of r²SCAN's value. The methods agree on the sign of the work of separation, and span 18% of r²SCAN's value.", "r²SCAN_plain_faces": {"about": "r²SCAN relaxed the perfect crystal's slab, 14 Å thick or more and in its smallest repeat, at the flat cut on this plane that the potential found weakest. Where the grains' planes differ, it's the mean of their two slabs. The work to those faces is the work of that cleaving less the boundary's energy.", "work_of_cleaving_the_perfect_crystal_J_m2": 7.29, "work_of_separation_to_those_faces_J_m2": 5.8}, "r²SCAN_form": {"about": "A bond joins atoms within 3.32 Å. An atom is disturbed if its nearest shells, of twelve or more atoms, lie, as a root mean square, over a tenth of the shortest bond from their places in either grain. A hole's radius is the distance from its middle to the nearest nucleus. Counts are for one boundary.", "excess_volume_A3_per_A2": 0.18, "repeat_in_coincidence_cells": 1, "repeat's_area_A2": 31.6, "the_boundary's_plane_is": "a glide plane", "disturbed_atoms_per_nm2": 31.7, "net_bonds_missing_per_nm2": 3.2, "bonds_cut_in_separation_per_nm2": 50.7, "shortest_distances_A": {"bicrystal": {"Re–Re": 2.49}, "bulk": {"Re–Re": 2.74}}, "roomiest_hole's_radius_A": {"bicrystal": 2.01, "bulk": 1.94}}, "r²SCAN_sites": {"about": "The 9 most disturbed of the boundary's unlike sites, and then the bulk's.", "columns": ["element", "height_over_the_boundary_A", "in_each_repeat", "bonds", "shortest_bond_A", "mean_bond_A", "voronoi_volume_A3", "bader_charge_e"], "rows": [["Re", 0.51, 2, 12, 2.49, 2.82, 15.5, -0.02], ["Re", 1.65, 2, 11, 2.49, 2.7, 14.2, -0.06], ["Re", 0.62, 2, 12, 2.6, 2.82, 15.8, 0.05], ["Re", 1.48, 2, 12, 2.6, 2.81, 15.4, -0.01], ["Re", 2.2, 2, 12, 2.57, 2.8, 15.4, -0.01], ["Re", 3.57, 2, 12, 2.6, 2.74, 14.4, 0.01], ["Re", 2.41, 2, 12, 2.6, 2.75, 14.7, 0.0], ["Re", 3.35, 2, 12, 2.63, 2.73, 14.4, 0.0], ["Re", 4.13, 2, 12, 2.65, 2.76, 14.8, 0.01], ["Re", "bulk", null, 12, 2.74, 2.75, 14.7, 0.0]]}, "r²SCAN_other_forms": [{"repeat_in_coincidence_cells": 1, "boundary_energy_J_m2": 1.524, "excess_volume_A3_per_A2": 0.13}, {"repeat_in_coincidence_cells": 1, "boundary_energy_J_m2": 1.632, "excess_volume_A3_per_A2": 0.14}], "r²SCAN_structure": {"about": "The relaxed bicrystal, in Cartesian Å. One boundary lies at z = 12.29, and the other at about 0.", "cell": [[2.758, 0.0, 0.0], [-1.379, 11.445, 0.0], [0.0, 0.0, 24.571]], "atoms": ["Re 0.75 11.10 0.51", "Re 0.88 8.26 0.62", "Re -0.05 3.54 1.48", "Re -0.34 6.14 1.65", "Re 1.06 1.27 2.20", "Re -0.47 9.83 2.41", "Re 1.02 7.72 3.35", "Re 1.13 4.93 3.57", "Re -0.32 2.69 4.13", "Re 2.37 0.00 4.24", "Re -0.35 9.20 5.14", "Re -0.34 6.46 5.36", "Re 1.05 4.20 6.12", "Re 1.02 1.53 6.17", "Re 1.03 10.71 6.92", "Re 1.04 7.97 7.15", "Re -0.30 5.72 8.04", "Re 2.39 3.03 8.15", "Re 0.94 0.79 8.72", "Re -0.33 9.45 8.94", "Re 1.16 7.33 9.87", "Re 1.00 4.46 10.09", "Re 1.03 11.03 10.63", "Re 2.12 2.19 10.80", "Re -0.19 8.91 11.66", "Re -0.06 6.07 11.78", "Re 0.63 0.35 12.79", "Re 0.50 3.19 12.91", "Re 1.43 7.91 13.77", "Re 1.72 5.31 13.94", "Re 0.31 10.18 14.48", "Re 1.85 1.61 14.70", "Re 0.36 3.72 15.63", "Re 0.25 6.51 15.85", "Re 1.70 8.75 16.42", "Re -0.99 11.44 16.53", "Re 1.73 2.24 17.42", "Re 1.72 4.99 17.65", "Re 0.33 7.25 18.40", "Re 0.36 9.92 18.45", "Re 0.35 0.73 19.21", "Re 0.33 3.48 19.43", "Re 1.68 5.73 20.33", "Re -1.01 8.42 20.44", "Re 0.44 10.65 21.01", "Re 1.71 2.00 21.22", "Re 0.22 4.11 22.16", "Re 0.37 6.99 22.37", "Re 0.35 0.41 22.92", "Re -0.74 9.26 23.09", "Re 1.57 2.54 23.95", "Re 1.44 5.38 24.06"]}, "run_times": ["search for the boundary's low forms, on the learned potential NEP89 (in LAMMPS) and the learned potential PET-MAD, 2 runs: 262 to 432 s each on 16 vCPUs (AMD EPYC).", "r²SCAN relaxation of the bulk, in our DFT code (2 atoms): 26 s on 16 vCPUs (AMD EPYC).", "r²SCAN relaxation of one form of the boundary, with single points of it and of the perfect crystal, in our DFT code, 4 runs (50 to 52 atoms): 304 to 587 s each on 16 vCPUs (AMD EPYC 9755, Intel Xeon).", "r²SCAN single points of the bicrystal and the perfect crystal, in our DFT code, 3 runs (50 to 52 atoms): 1,341 to 1,824 s each on 16 vCPUs (Intel Xeon).", "search for the weakest cut, on the learned potential PET-MAD (52 atoms): 113 s on 16 vCPUs (AMD EPYC).", "r²SCAN relaxation and single point of the cleaved cell, in our DFT code, 3 runs (32 to 52 atoms): 302 to 2,877 s each on 16 vCPUs (AMD EPYC, Intel Xeon).", "PBEsol relaxation of the bulk, in our DFT code (2 atoms): 17 s on 16 vCPUs (AMD EPYC).", "PBEsol single points of the bicrystal and the perfect crystal, in our DFT code (26 atoms): 608 s on 16 vCPUs (Intel Xeon).", "PBEsol single point of the cleaved cell, in our DFT code (52 atoms): 502 s on 16 vCPUs (Intel Xeon).", "RPBE relaxation of the bulk, in our DFT code (2 atoms): 18 s on 16 vCPUs (AMD EPYC).", "RPBE single points of the bicrystal and the perfect crystal, in our DFT code (26 atoms): 322 s on 16 vCPUs (AMD EPYC).", "RPBE single point of the cleaved cell, in our DFT code (52 atoms): 744 s on 16 vCPUs (Intel Xeon).", "search for the perfect crystal's weakest flat cut, on the learned potential PET-MAD (32 atoms): 38 s on 8 vCPUs (AMD EPYC)."]}